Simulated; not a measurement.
{"formula": "Ba3SiO5", "space_group": "I4/mcm", "property": "core-level shift in X-ray photoemission", "of": {"line": "Si 2p", "reference": "silicon, in space group 227"}, "method": {"name": "r²SCAN without spin–orbit coupling, with a core electron taken out of one atom in a supercell of 72 atoms, and the valence electrons relaxed (ΔSCF). Our own script subtracts the reference crystal's result", "program": "VASP 6.6.1, with our DFT code and pydefect 0.10.1 for a charged supercell's images", "known_error": "In our tests on 16 lines of oxides with a gap, 11 shifts were 0.4 to 1.5 eV above the measured ones, by 1.1 on average, and the others, which were Ti's and those of the narrow-gap Bi₂O₂Se, were up to 0.8 below them."}, "notes": ["The hole leaves the supercell charged. The screening part includes a correction of +0.54 eV for its periodic images, with the electrons' permittivity of 3.5 to 3.6 that our DFT code gives in r²SCAN.", "Where Si is bonded to oxygen or fluorine, as here, its line is less sure than usual. In our tests on oxides, a second code's shifts differed from VASP's by 0.3 to 0.5 eV.", "Counted from the valence band's top, as the known error's measurements of such crystals are too, a shift tells as much of that top as of the atom's charge. Counted from the Fermi level, as most spectra are, the line would lie higher by up to that top's real distance from the conduction band. The top is r²SCAN's, whose error differs between kinds of state, so a small shift between two crystals with unlike tops may be the functional's.", "The reference is counted from its valence band's top, so the shift is higher than it would be from its Fermi level, by up to its gap. The reference's hole is corrected for its periodic images, and that is subtracted with it.", "A positive shift is a higher binding energy than the reference's. The initial-state part is from the level's depth in the ground state, and the screening part is positive where the hole is screened less well than in the reference. Satellites, vibrations and surfaces are left out.", "The level's depth is from the crystal's own cell, and the screening part from two runs of the supercell with the same settings, with the hole and without. There the hole's atom is a species of its own, and the others may have softer PAW files.", "The reference was calculated at its measured structure.", "The remaining notes are on the crystal's structure and ground state.", "The gap in r²SCAN is typically 20 to 30% too narrow, by our tests."], "structure": {"cell": {"a": 7.299, "c": 11.273}, "sites": [["Ba", "4a", 0, 0, 0.25], ["Ba", "8h", 0.1824, 0.6824, 0], ["Si", "4b", 0, 0.5, 0.25], ["O", "4c", 0, 0, 0], ["O", "16l", 0.1272, 0.6272, 0.3373]], "relaxed_in": "r²SCAN", "starting_structure": "a measured one from the Crystallography Open Database"}, "values": {"binding_energy_from_the_valence_band_top_eV": 99.6, "binding_energy_shift_eV": 0.81, "initial_state_part_eV": -1.15, "screening_part_eV": 1.96, "counted_from": "the valence band's top", "reference_counted_from": "the valence band's top"}, "ground_state": {"method": "r²SCAN", "program": "our DFT code", "energy_above_hull_meV_per_atom": 0, "magnetic_order": "none"}, "run_times": {"this_property": ["Our DFT code, r²SCAN DFPT permittivity and Born charges with their ground state (18 atoms, 32 k-points, 32-point k-mesh for the density and further k-points of its own for the field's response): 14 s on 16 vCPUs (AMD EPYC).", "Our DFT code, r²SCAN DFPT permittivity and Born charges with their ground state (2 atoms, 9×9×9 k-mesh, 9×9×9 k-mesh for the density and further k-points of its own for the field's response): 3 s on 4 vCPUs (AMD EPYC).", "pydefect, image-charge correction, 2 runs: 2 s each on 4 vCPUs (AMD EPYC).", "Its runs, timed or not, include those on its reference."]}}